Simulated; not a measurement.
{"formula": "TiCrGaC", "space_group": "P-3m1", "property": "orbital make-up of the electronic states", "method": {"name": "r²SCAN, with Löwdin's projections of the states", "program": "our DFT code", "known_error": "In our tests on 61 crystals, our DFT code and VASP agreed within 0.05 eV on a centre and 1 point on a share nine times in ten, but another choice of orbitals often changes a share by 10 to 60% of itself, and typically moves a centre by 0.1 eV, or by 0.3 for an early metal's d and 0.7 for a metal's p."}, "notes": ["Our DFT code projects the states on free atoms' orbitals, made orthogonal by Löwdin's method, and our own script averages over energy, so counts and shares are approximate.", "A shell's centre is the mean energy of the middle 80% of its filled states, over all its element's atoms, and its marks are the means around their 10% and 90% points. Its count includes its share of the bonds, so a formally empty shell has one too.", "Energies are from the Fermi level, and states are counted down to −17 eV. A shell may have gaps between its marks, so its centre is a mean and needn't be a level. Weight in a distant band can pull a mark far out, and the centre too.", "Densities of states are of both spins, and are converged to about 5%, except beside narrow peaks and in dips. Those at the Fermi level are averaged over about 0.1 eV, so beside a steep edge they take in its tail.", "The rest of the states lies in shells that aren't named, such as most elements' outer s, or in no orbital, as between the atoms. Most metals' empty p shells aren't projected on, so their neighbours' counts and shares take in part of that weight.", "The remaining notes are on the crystal's structure and ground state.", "r²SCAN puts the magnetic metals Cr, Fe and Co too low in energy beside many of their compounds, so one that has been made can seem unstable, most of all where that element is among its competing phases.", "r²SCAN can give a metal moments that are too large, or that the real one lacks, and can choose the wrong order."], "structure": {"cell": {"a": 3.035, "c": 12.914}, "sites": [["Ti", "2d", "1/3", "2/3", 0.0892], ["Cr", "2d", "1/3", "2/3", 0.4221], ["Ga", "2d", "1/3", "2/3", 0.7407], ["C", "1a", 0, 0, 0], ["C", "1b", 0, 0, 0.5]], "relaxed_in": "r²SCAN", "starting_structure": "a calculated one from the Open Quantum Materials Database"}, "values": {"filled_shells": {"Ti 3d": {"electrons_per_atom": 2.8, "centre_eV": -2.39, "lower_mark_eV": -6.6, "upper_mark_eV": -0.5}, "Cr 3d": {"electrons_per_atom": 4.9, "centre_eV": -2.49, "lower_mark_eV": -6.0, "upper_mark_eV": -0.5}, "Ga 4s": {"electrons_per_atom": 1.2, "centre_eV": -6.07, "lower_mark_eV": -8.9, "upper_mark_eV": -2.6}, "Ga 4p": {"electrons_per_atom": 2.3, "centre_eV": -2.85, "lower_mark_eV": null, "upper_mark_eV": -0.8}, "C 2p": {"electrons_per_atom": 3.3, "centre_eV": -3.93, "lower_mark_eV": -5.6, "upper_mark_eV": -2.1}}, "states_at_the_fermi_level_per_eV_per_atom": 0.37, "mean_states_per_eV_per_atom_in_ranges_from_the_fermi_level": {"−1.5 to 0 eV": 0.6, "−0.3 to 0 eV": 0.51, "0 to 0.3 eV": 0.35, "0 to 1.5 eV": 0.46}, "shares_at_the_fermi_level_percent": {"Cr 3d": 39, "Ti 3d": 34, "Ga 4p": 17, "C 2p": 5, "Ga 4s": 2, "the rest": 3}, "states_at_the_fermi_level_per_eV_per_atom_of_its_element": {"Ti 3d": 0.5, "Cr 3d": 0.57, "Ga 4s": 0.031, "Ga 4p": 0.25, "C 2p": 0.07}}, "ground_state": {"method": "r²SCAN", "program": "our DFT code", "energy_above_hull_meV_per_atom": 91, "magnetic_order": "antiferromagnetic"}, "notes_on_the_results": {"notes": ["Part of Ga 4p lies far down, among the s bands, which pull its lower mark down to −7.4 eV, so that isn't given as a value.", "Within 1.5 eV of the Fermi level the density of states, per eV and atom and averaged over about 0.1 eV, is highest (0.96) at −1.35 eV. It stays above half of that from −1.98 to −0.38 eV, which reaches beyond those 1.5 eV. Within 1.5 eV of the Fermi level it is lowest (0.26) at +1.30 eV."]}, "run_times": {"this_property": ["Our DFT code, r²SCAN single point with density of states (16 atoms, 507 k-points, 1,875-point k-mesh for the density of states, spin-polarised): 38 s on 16 vCPUs (AMD EPYC)."]}}